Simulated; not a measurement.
{"formula": "C26H34N4O10", "space_group": "P-1", "property": "band gap", "method": {"name": "HSE06, without phonons or spin–orbit coupling, but for the values that name the coupling", "program": "dft", "known_error": "In our tests on crystals of molecules or rare-gas atoms, HSE06's gap was 2 to 4.6 eV narrower than our G₀W₀'s and 3.8 narrower than one measured band gap, though 0.3 above one edge of absorption."}, "notes": ["HSE06's band edges were sought on its k-mesh, at points where the ground state's bands lie at or near their edges, and where its own levels pointed to a narrower gap. So a place that symmetry doesn't fix is usually taken from those bands, and is only rough.", "Coordinates of k are in the reciprocal axes of the conventional cell."], "caution": "The crystal's structure or ground state is in some doubt; see the notes after the results.", "structure": {"cell": {"a": 6.709, "b": 9.042, "c": 11.317, "alpha": 76.5, "beta": 75.52, "gamma": 85.07}, "sites": [["C", "2i", 0.1023, 0.3636, 0.4799], ["C", "2i", 0.1076, 0.617, 0.5153], ["C", "2i", 0.1266, 0.7798, 0.0867], ["C", "2i", 0.1512, 0.6315, 0.1526], ["C", "2i", 0.1645, 0.8107, 0.9569], ["C", "2i", 0.208, 0.4802, 0.4952], ["C", "2i", 0.2157, 0.5148, 0.0897], ["C", "2i", 0.2277, 0.6949, 0.893], ["C", "2i", 0.2283, 0.7423, 0.527], ["C", "2i", 0.255, 0.546, 0.9588], ["C", "2i", 0.3197, 0.4246, 0.8923], ["C", "2i", 0.406, 0.1962, 0.8522], ["C", "2i", 0.4126, 0.2964, 0.7412], ["H", "2i", 0.0006, 0.9319, 0.3809], ["H", "2i", 0.0766, 0.8686, 0.1383], ["H", "2i", 0.12, 0.6071, 0.2539], ["H", "2i", 0.1995, 1.0102, 0.6663], ["H", "2i", 0.1826, 0.2584, 0.4631], ["H", "2i", 0.1429, 0.925, 0.9042], ["H", "2i", 0.1482, 0.0834, 0.2247], ["H", "2i", 0.2335, 0.3997, 0.1423], ["H", "2i", 0.2542, 0.7208, 0.792], ["H", "2i", 0.3716, 0.4649, 0.4887], ["H", "2i", 0.3245, 0.2281, 0.0397], ["H", "2i", 0.3561, 0.5372, 0.7007], ["H", "2i", 0.369, 0.1115, 0.2403], ["H", "2i", 0.4025, -0.0087, 0.4138], ["H", "2i", 0.4406, 0.0758, 0.8723], ["H", "2i", 0.4464, 0.2784, 0.6475], ["H", "2i", 0.5363, 0.1376, 0.3871], ["O", "2i", 0.0539, 0.0357, 0.694], ["O", "2i", 0.1848, 0.8767, 0.4787], ["O", "2i", 0.2779, 0.1358, 0.1821], ["O", "2i", 0.3742, 0.7038, 0.5826], ["O", "2i", 0.5148, 0.0508, 0.3529], ["N", "2i", 0.3484, 0.2776, 0.9438], ["N", "2i", 0.36, 0.4372, 0.7677]], "relaxed_in": "r²SCAN+rVV10", "starting_structure": "a measured one from the Crystallography Open Database"}, "values": {"band_gap_eV": 4.06, "gap_type": "indirect, but nearly direct", "valence_top_at": "zone-boundary point k = (0.5, 0.5, 0.5)", "conduction_bottom_at": "near k = (−0.18, 0.16, 0.31)", "least_direct_gap_eV": 4.08, "least_direct_gap_at": "zone-boundary point k = (0.5, 0.5, 0.5)", "band_gap_with_spin_orbit_eV": 4.06}, "ground_state": {"method": "r²SCAN+rVV10", "program": "dft", "energy_above_hull_meV_per_atom": 130, "band_gap_eV": 3.34, "magnetic_order": "none"}, "notes_on_the_results": {"notes": ["Spin–orbit coupling doesn't change the gap in r²SCAN on this structure, and so is taken not to change HSE06's.", "The remaining notes are on the crystal's structure and ground state.", "Its volume ends 9% smaller and its cell's a ends 7% shorter than in the measured structure from which it began. The calculation leaves out thermal and zero-point expansion."]}, "run_times": {"this_property": ["HSE06 single point with band energies (74 atoms, 12 k-points, bands at 9 k-points): 43 s on 32 vCPUs (Intel Xeon).", "r²SCAN single point, 2 runs (74 atoms): 5 s (18 k-points) and 38 s (60 k-points) on 16 vCPUs.", "r²SCAN single point with band energies, 2 runs (74 atoms, 18 k-points): 26 s (bands at 77 k-points) and 35 s (bands at 96 k-points) on 16 vCPUs.", "r²SCAN+SOC single point with band energies (74 atoms, 18 k-points, with a search for the band edges over many further k-points): 43 s on 16 vCPUs (AMD EPYC).", "Together these used 62 vCPU-minutes.", "Of these, the runs added for a study of the band edges with spin–orbit coupling (methods run: r²SCAN, r²SCAN+SOC) used 39 vCPU-minutes.", "A calculation may also rest on runs that weren't added for it."]}}